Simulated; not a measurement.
{"defect": "a vacancy of As", "place": "4.9 Å into the GaAs from interface 1, the (001) interface of GaAs under In₀.₅Ga₀.₅P", "stack": "In₀.₅Ga₀.₅P on GaAs(001)", "series": ["the As vacancy in a stack of In₀.₅Ga₀.₅P on GaAs(001), by its depth at interface 1, the (001) interface of GaAs under In₀.₅Ga₀.₅P"], "model": "The clean cell has 192 atoms and is 11.3 × 11.3 Å in the plane. It repeats 18 Å of GaAs and 16 Å of In₀.₅Ga₀.₅P, with no vacuum. The cell is a coherent (001) superlattice of 18 Å of GaAs and 16 Å of In₀.₅Ga₀.₅P, with GaAs's r²SCAN lattice constant in the plane (a = 5.668 Å). The In₀.₅Ga₀.₅P is compressed by 0.2%. An alloy is ordered, so that each site's four neighbours have their sublattice's mean composition, and its band edges differ somewhat from a random one's. Both interfaces have Ga–P bonds. It was built from the ideal lattices, and r²SCAN relaxed its atoms and its period.", "method": "Plane-wave PAW DFT in our DFT code, with waves that fade out about a cutoff of 510 eV and end at 561, the one k-point (¼, ¼, ¼) and 0.01 eV of Gaussian smearing. The meta-GGA r²SCAN and the screened hybrid HSE06 each relaxed all the atoms, at a fixed lattice. The learned potential PET-MAD, which knows no charge, relaxed 70 starts near this site and proposed 32 forms. Rough neutral single points, and then the relaxed states' orbitals, suggested which charges could be stable with the Fermi level between about -0.2 and 1.5 eV on HSE06's scale below. No charge past ±4 was tried, nor past ±2 in a cell that differs from the clean one only by an O atom or an added H. r²SCAN relaxed the likeliest forms, and some that were built by rule, with the charge +3, +2, +1, 0, −1, −2, −3 or −4. In each charge that it held, it also relaxed any new form among the lowest two that another learned potential found from those forms and 32 or more distortions. That search had two rounds, whose starts and forms are counted together, repeats included. The second had more and other distortions, and handed up to twice as many forms to r²SCAN. HSE06 relaxed the lowest of them and further starts, with the charge +3, +2, +1, 0, −1, −2 or −3. Each charge's lowest state was then solved again, in every functional, with a free spin and a search for lower electronic states. A charge counts only if it stays at the defect. Its periodic images are removed by this study's own solution of Komsa and Pasquarello's model, with a Gaussian charge and a fitted dipole between layers of calculated permittivity, lined up at the far atoms. As a check, HSE06 relaxed each state again in a cell of twice the area, without that search. A layer's band edges are calculated apart, in the same functional on a k-mesh, and lined up by the potential at its inner atoms. They are the bulk material's, and lack a thin layer's confinement, though a monolayer's are those of the lone sheet. A crystal's have r²SCAN's shift from spin–orbit coupling, which nothing else has, and a glass's lie in the tails of its bands. No energy has vibrations or temperature.", "known_errors": "Against 10 measured levels of dangling bonds at Si and SiC under SiO₂, HSE06 was 0.58 eV off on average (28% of the gap). That failed our check, as it did no better between like cases than predicting no change. On Si its +1/0 levels were on average 0.31 eV too low (28%), and its 0/−1 levels 0.13 eV too high (12%). On SiC those of a C adatom over a second-layer C, which may not be the measured centre, were 2.01 eV too high (62%). Against 46 measured levels of main-group defects in bulk crystals, placed in the middle of such stacks' channels, HSE06 gave a value for 43, and was 0.13 eV off on average (7% of the gap). That missed our marks, but beat predicting no change between like cases. Against 24 measured levels of transition metals placed likewise, HSE06 was 0.18 eV off on average (13% of the gap). That passed our check. Against 7 measured valence offsets of heterojunctions, HSE06 was 0.12 eV off on average (23% of their size). That missed our marks, but beat predicting no change between like cases. HSE06's isotropic hyperfine couplings were a median of 22% from 9 measured ones. That missed our marks, but beat predicting no change between like cases. A 4×4 k-mesh moved r²SCAN's formation energies of seven defects by up to 0.03 eV (about 1%) in a stack on Si that is 12 Å wide, and a Si vacancy's by 0.18 eV (about 5%) in one of 11 Å. The search for forms had one round unless the method says two, and it can miss a lower one, above all in a glass. After one round, a harder search put some charge over 0.1 eV lower in r²SCAN in 18 of 70 random defects, by 0.55 eV on average (19% of those formation energies) and up to 1.3. After two, a third round did so in 8 of 50 others, by 0.47 eV on average (23% of those formation energies) and up to 1.0. A state with fewer than two unpaired electrons had our DFT code's light search for lower electronic states, and its standard one lowered none of 180 such states. In 139 defects, VASP's r²SCAN levels on the same structures differed by 0.02 eV on average (0.8% of the first layer's HSE06 gap).", "notes": ["In HSE06's charge −2 and −3 a neighbouring Ga has moved into the vacant site and left its own, which makes another defect. So a level between such a charge and another joins two different defects.", "In charge −1 the atoms ended in different forms in HSE06 and r²SCAN, so part of their difference is one of structure.", "A cell of twice the area moves HSE06's energy of charge −2 by +0.25 eV and −3 by +0.21 eV, so the values aren't converged to better than that.", "At a level outside the gap of GaAs, one of the two charges would in time give its carrier to those bands. It stays at the defect here, since this thin cell's gap is wider or its own atoms hold it."], "conventions": "Edges, levels and orbitals count from each functional's own valence edge of GaAs, where that layer comes nearest to the defect. A formation energy has the Fermi level there, and exchanges atoms with grey As. A solid element has its r²SCAN structure, with rVV10 for As, a dense k-mesh, and no spin unless it's Cr, Mn, Fe, Co or Ni. Atoms keep their numbers in the clean stack. The near atoms' places count from the defect's centre, with z across the layers. Each is at its periodic image nearest that, so a bond may cross the cell's edge. An IAO charge is an atom's charge in our DFT code's intrinsic atomic orbitals. A distortion includes any shift of whole layers against each other, which so small a cell can exaggerate.", "the_site_in_the_clean_stack_in_HSE06": {"atoms": [{"atom": "As73", "bonds_angstrom": ["Ga 2.451", "Ga 2.455", "Ga 2.456", "Ga 2.460"], "bond_angles_degrees": [109.0, 109.1, 109.4, 109.4, 109.9, 110.0], "iao_charge": -0.08}], "distances_between_its_neighbours_angstrom": [3.99, 4.0, 4.01, 4.01, 4.02, 4.03]}, "band_edges_eV": {"HSE06": {"GaAs": {"valence": 0.0, "conduction": 1.25}, "In₀.₅Ga₀.₅P": {"valence": -0.35, "conduction": 1.4}}, "HISS": {"GaAs": {"valence": 0.0, "conduction": 1.62}, "In₀.₅Ga₀.₅P": {"valence": -0.38, "conduction": 1.76}}, "TASK": {"GaAs": {"valence": 0.0, "conduction": 1.56}, "In₀.₅Ga₀.₅P": {"valence": -0.33, "conduction": 1.79}}, "r²SCAN": {"GaAs": {"valence": 0.0, "conduction": 0.85}, "In₀.₅Ga₀.₅P": {"valence": -0.31, "conduction": 1.05}}, "G₀W₀ from HSE06, in the bulk crystal, on HSE06's scale, with no like correction to the defect's levels": {"known_error": "G₀W₀'s edges aren't shown to be better than the hybrids'. It has no vertex terms or vibrations, its gap of Si is 1.41 eV, or 26% over the 1.12 measured at room temperature, and a start from r²SCAN made seven crystals' gaps 6 to 15% narrower.", "GaAs": {"valence": -0.58, "conduction": 0.91}, "In₀.₅Ga₀.₅P": {"valence": -0.95, "conduction": 1.04}}}, "lowest held charges as the Fermi level rises through the gap of GaAs": {"HSE06": ["+1", "−1", "−3"], "HISS": ["+3", "+1", "−1", "−3"], "TASK": ["+1", "−1", "−3"], "r²SCAN": ["+1", "−1", "−3"]}, "charge_transition_levels": [{"charges": "+3/+2", "eV": {"HSE06": 0.08, "HISS": 0.25, "TASK": -0.08, "r²SCAN": -0.17}, "against GaAs": {"in the gap": ["HSE06", "HISS"], "under the valence edge": ["TASK", "r²SCAN"]}, "in_HSE06": {"both_charges_can_be_the_lowest": false, "mass_weighted_distortion_angstrom_root_u": 5.4, "from the edges of GaAs, eV": {"over_valence": 0.08, "under_conduction": 1.17}, "from the edges of In₀.₅Ga₀.₅P, eV": {"over_valence": 0.43, "under_conduction": 1.33}, "at the fixed atoms of charge +3": {"vertical_level_eV": 0.42, "relaxation_energy_eV": 0.34}, "at the fixed atoms of charge +2": {"vertical_level_eV": -0.37, "relaxation_energy_eV": 0.45}, "eV in a cell of twice the area": 0.12}}, {"charges": "+3/+1", "eV": {"HSE06": -0.09, "HISS": 0.15, "TASK": -0.26, "r²SCAN": -0.3}, "against GaAs": {"under the valence edge": ["HSE06", "TASK", "r²SCAN"], "in the gap": ["HISS"]}, "in_HSE06": {"both_charges_can_be_the_lowest": true, "mass_weighted_distortion_angstrom_root_u": 14.6, "from the edges of GaAs, eV": {"over_valence": -0.09, "under_conduction": 1.34}, "from the edges of In₀.₅Ga₀.₅P, eV": {"over_valence": 0.27, "under_conduction": 1.49}, "eV in a cell of twice the area": -0.06}}, {"charges": "+2/+1", "eV": {"HSE06": -0.25, "HISS": 0.05, "TASK": -0.44, "r²SCAN": -0.43}, "against GaAs": {"under the valence edge": ["HSE06", "TASK", "r²SCAN"], "in the gap": ["HISS"]}, "in_HSE06": {"both_charges_can_be_the_lowest": false, "mass_weighted_distortion_angstrom_root_u": 10.7, "from the edges of GaAs, eV": {"over_valence": -0.25, "under_conduction": 1.5}, "from the edges of In₀.₅Ga₀.₅P, eV": {"over_valence": 0.1, "under_conduction": 1.66}, "at the fixed atoms of charge +2": {"vertical_level_eV": 0.41, "relaxation_energy_eV": 0.66}, "eV in a cell of twice the area": -0.24}}, {"charges": "+1/0", "eV": {"HSE06": 0.75, "HISS": 1.0, "TASK": 0.66, "r²SCAN": 0.48}, "against GaAs": {"in the gap": ["HSE06", "HISS", "TASK", "r²SCAN"]}, "in_HSE06": {"both_charges_can_be_the_lowest": false, "from the edges of GaAs, eV": {"over_valence": 0.75, "under_conduction": 0.5}, "from the edges of In₀.₅Ga₀.₅P, eV": {"over_valence": 1.11, "under_conduction": 0.65}, "at the fixed atoms of charge +1": {"vertical_level_eV": 1.17, "relaxation_energy_eV": 0.41}, "at the fixed atoms of charge 0": {"vertical_level_eV": 0.36, "relaxation_energy_eV": 0.39}, "eV in a cell of twice the area": 0.83}}, {"charges": "+1/−1", "eV": {"HSE06": 0.7, "HISS": 0.98, "TASK": 0.63, "r²SCAN": 0.46}, "against GaAs": {"in the gap": ["HSE06", "HISS", "TASK", "r²SCAN"]}, "in_HSE06": {"both_charges_can_be_the_lowest": true, "mass_weighted_distortion_angstrom_root_u": 16.4, "note": "The two charges differ in their bonds, so the distortion and any relaxation energy include that rebonding, which may have a barrier.", "from the edges of GaAs, eV": {"over_valence": 0.7, "under_conduction": 0.55}, "from the edges of In₀.₅Ga₀.₅P, eV": {"over_valence": 1.06, "under_conduction": 0.7}, "eV in a cell of twice the area": 0.68}}, {"charges": "0/−1", "eV": {"HSE06": 0.65, "HISS": 0.96, "TASK": 0.61, "r²SCAN": 0.45}, "against GaAs": {"in the gap": ["HSE06", "HISS", "TASK", "r²SCAN"]}, "in_HSE06": {"both_charges_can_be_the_lowest": false, "note": "The two charges differ in their bonds, so the distortion and any relaxation energy include that rebonding, which may have a barrier.", "from the edges of GaAs, eV": {"over_valence": 0.65, "under_conduction": 0.6}, "from the edges of In₀.₅Ga₀.₅P, eV": {"over_valence": 1.0, "under_conduction": 0.75}, "at the fixed atoms of charge 0": {"vertical_level_eV": 1.1, "relaxation_energy_eV": 0.45}, "at the fixed atoms of charge −1": {"vertical_level_eV": 0.12, "relaxation_energy_eV": 0.53}, "eV in a cell of twice the area": 0.53}}, {"charges": "−1/−2", "eV": {"HSE06": 1.17, "HISS": 1.25, "TASK": 1.01, "r²SCAN": 0.75}, "against GaAs": {"in the gap": ["HSE06", "HISS", "TASK", "r²SCAN"]}, "in_HSE06": {"both_charges_can_be_the_lowest": false, "note": "The two charges differ in their bonds, so the distortion and any relaxation energy include that rebonding, which may have a barrier.", "from the edges of GaAs, eV": {"over_valence": 1.17, "under_conduction": 0.08}, "from the edges of In₀.₅Ga₀.₅P, eV": {"over_valence": 1.52, "under_conduction": 0.24}, "at the fixed atoms of charge −1": {"vertical_level_eV": 1.63, "relaxation_energy_eV": 0.46}, "at the fixed atoms of charge −2": {"vertical_level_eV": 0.38, "relaxation_energy_eV": 0.79}, "eV in a cell of twice the area": 1.42}}, {"charges": "−1/−3", "eV": {"HSE06": 0.94, "HISS": 1.03, "TASK": 0.79, "r²SCAN": 0.63}, "against GaAs": {"in the gap": ["HSE06", "HISS", "TASK", "r²SCAN"]}, "in_HSE06": {"both_charges_can_be_the_lowest": true, "mass_weighted_distortion_angstrom_root_u": 21.2, "note": "The two charges differ in their bonds, so the distortion and any relaxation energy include that rebonding, which may have a barrier.", "from the edges of GaAs, eV": {"over_valence": 0.94, "under_conduction": 0.31}, "from the edges of In₀.₅Ga₀.₅P, eV": {"over_valence": 1.3, "under_conduction": 0.46}, "eV in a cell of twice the area": 1.05}}, {"charges": "−2/−3", "eV": {"HSE06": 0.72, "HISS": 0.81, "TASK": 0.58, "r²SCAN": 0.51}, "against GaAs": {"in the gap": ["HSE06", "HISS", "TASK", "r²SCAN"]}, "in_HSE06": {"both_charges_can_be_the_lowest": false, "from the edges of GaAs, eV": {"over_valence": 0.72, "under_conduction": 0.53}, "from the edges of In₀.₅Ga₀.₅P, eV": {"over_valence": 1.07, "under_conduction": 0.69}, "at the fixed atoms of charge −2": {"vertical_level_eV": 0.99, "relaxation_energy_eV": 0.28}, "at the fixed atoms of charge −3": {"vertical_level_eV": 0.57, "relaxation_energy_eV": 0.15}, "eV in a cell of twice the area": 0.68}}], "U = E(q+1) + E(q−1) − 2E(q), in eV, by q": {"+2": {"HSE06": -0.33, "HISS": -0.2, "TASK": -0.35, "r²SCAN": -0.26}, "+1": {"HSE06": 1.0, "HISS": 0.95, "TASK": 1.1, "r²SCAN": 0.91}, "0": {"HSE06": -0.1, "HISS": -0.04, "TASK": -0.06, "r²SCAN": -0.03}, "−1": {"HSE06": 0.52, "HISS": 0.29, "TASK": 0.4, "r²SCAN": 0.3}, "−2": {"HSE06": -0.45, "HISS": -0.44, "TASK": -0.43, "r²SCAN": -0.24}}, "charge_states": [{"charge": "+3", "formation_energy_eV": {"HSE06": 3.17, "HISS": 3.02, "r²SCAN": 3.84}, "in_HSE06": {"net_spin_moment_mu_B": 0, "atoms": [{"atom": "Ga81", "bonds_angstrom": {"As89": 2.383, "As95": 2.384, "As79": 2.394}, "bond_angles_degrees": [116.9, 119.0, 119.2], "iao_charge": 0.23, "iao_charge_in_the_clean_stack": 0.08}, {"atom": "Ga65", "bonds_angstrom": {"As63": 2.389, "As58": 2.39, "As80": 2.398}, "bond_angles_degrees": [118.1, 118.7, 118.7], "iao_charge": 0.25, "iao_charge_in_the_clean_stack": 0.08}, {"atom": "Ga69", "bonds_angstrom": {"As57": 2.389, "As61": 2.391, "As77": 2.399}, "bond_angles_degrees": [117.9, 118.7, 118.7], "iao_charge": 0.25, "iao_charge_in_the_clean_stack": 0.08}, {"atom": "Ga85", "bonds_angstrom": {"As93": 2.396, "As90": 2.396, "As78": 2.406}, "bond_angles_degrees": [117.8, 118.0, 120.2], "iao_charge": 0.25, "iao_charge_in_the_clean_stack": 0.09}], "distances_across_the_defect_angstrom": {"Ga81–Ga85": 4.86, "Ga65–Ga69": 4.87, "Ga81–Ga69": 4.87, "Ga81–Ga65": 4.87, "Ga69–Ga85": 4.92, "Ga65–Ga85": 4.92}, "largest_move_of_a_host_atom_angstrom": {"within 5 Å": 0.54, "beyond": 0.08}, "localised_orbitals": [{"eV": 0.44, "spin": "both", "filling": 0.0, "share_on_the_near_atoms": 0.7, "largest_shares": {"Ga85": 0.15, "Ga81": 0.15, "Ga65": 0.11, "Ga69": 0.11}}, {"eV": 1.21, "spin": "both", "filling": 0.0, "share_on_the_near_atoms": 0.57, "largest_shares": {"Ga69": 0.2, "Ga65": 0.18, "Ga68": 0.04, "Ga72": 0.04}}, {"eV": 1.36, "spin": "both", "filling": 0.0, "share_on_the_near_atoms": 0.47, "largest_shares": {"Ga65": 0.1, "Ga85": 0.1, "Ga69": 0.09, "Ga81": 0.05}}], "included_correction_for_periodic_images_eV": 0.36, "near_atoms_angstrom": {"Ga65": [-1.73, -1.71, -1.74], "Ga81": [-1.72, 1.73, 1.72], "Ga69": [1.71, 1.74, -1.73], "Ga85": [1.71, -1.71, 1.78], "As78": [2.84, -2.83, -0.03], "As80": [-2.87, -2.84, 0.04], "As89": [0.03, 2.84, 2.88], "As58": [0.03, -2.85, -2.88], "As77": [2.85, 2.88, 0.04], "As61": [2.85, -0.03, -2.88], "As95": [-2.85, -0.02, 2.89], "As63": [-2.87, 0.05, -2.88], "As57": [-0.05, 2.87, -2.88], "As79": [-2.87, 2.88, -0.04], "As93": [2.87, 0.07, 2.89], "As90": [-0.06, -2.88, 2.89], "Ga53": [1.4, -1.39, -4.34]}}, "change of HSE06's formation energy in a cell of twice the area, eV": -0.02}, {"charge": "+2", "formation_energy_eV": {"HSE06": 3.25, "HISS": 3.28, "r²SCAN": 3.67}, "in_HSE06": {"net_spin_moment_mu_B": 1, "atoms": [{"atom": "Ga81", "bonds_angstrom": {"As95": 2.43, "As89": 2.431, "As79": 2.442}, "bond_angles_degrees": [109.5, 111.0, 111.2], "iao_charge": 0.04, "iao_charge_in_the_clean_stack": 0.08}, {"atom": "Ga65", "bonds_angstrom": {"As63": 2.4, "As80": 2.403, "As58": 2.405}, "bond_angles_degrees": [116.1, 116.6, 117.4], "iao_charge": 0.2, "iao_charge_in_the_clean_stack": 0.08}, {"atom": "Ga69", "bonds_angstrom": {"As57": 2.399, "As77": 2.403, "As61": 2.405}, "bond_angles_degrees": [116.1, 116.8, 117.5], "iao_charge": 0.2, "iao_charge_in_the_clean_stack": 0.08}, {"atom": "Ga85", "bonds_angstrom": {"As90": 2.409, "As93": 2.409, "As78": 2.422}, "bond_angles_degrees": [114.9, 115.1, 118.0], "iao_charge": 0.16, "iao_charge_in_the_clean_stack": 0.09}], "distances_across_the_defect_angstrom": {"Ga81–Ga85": 4.28, "Ga81–Ga65": 4.34, "Ga81–Ga69": 4.35, "Ga65–Ga85": 4.61, "Ga69–Ga85": 4.62, "Ga65–Ga69": 4.64}, "largest_move_of_a_host_atom_angstrom": {"within 5 Å": 0.39, "beyond": 0.05}, "hirshfeld_spins": {"Ga81": 0.29, "Ga85": 0.13, "Ga65": 0.08, "Ga69": 0.08}, "hyperfine_couplings_MHz": [{"atom": "Ga81", "isotope": "Ga-69", "isotropic": 484.3, "principal_values": [427.6, 427.9, 597.4]}, {"atom": "Ga85", "isotope": "Ga-69", "isotropic": 67.0, "principal_values": [42.7, 42.9, 115.4]}, {"atom": "Ga65", "isotope": "Ga-69", "isotropic": 20.9, "principal_values": [8.2, 8.4, 46.2]}, {"atom": "Ga69", "isotope": "Ga-69", "isotropic": 20.7, "principal_values": [8.6, 8.8, 44.7]}], "localised_orbitals": [{"eV": -0.38, "spin": "up", "filling": 1.0, "share_on_the_near_atoms": 0.69, "largest_shares": {"Ga81": 0.23, "Ga85": 0.12, "Ga65": 0.07, "Ga69": 0.07}}, {"eV": 0.4, "spin": "down", "filling": 0.0, "share_on_the_near_atoms": 0.73, "largest_shares": {"Ga81": 0.19, "Ga85": 0.14, "Ga65": 0.1, "Ga69": 0.1}}, {"eV": 1.17, "spin": "up", "filling": 0.0, "share_on_the_near_atoms": 0.59, "largest_shares": {"Ga69": 0.19, "Ga65": 0.18, "Ga72": 0.04, "Ga68": 0.04}}, {"eV": 1.26, "spin": "up", "filling": 0.0, "share_on_the_near_atoms": 0.66, "largest_shares": {"Ga81": 0.15, "Ga65": 0.14, "Ga69": 0.14, "As89": 0.03}}], "included_correction_for_periodic_images_eV": 0.17, "near_atoms_angstrom": {"Ga81": [-1.44, 1.45, 1.44], "Ga85": [1.58, -1.57, 1.66], "Ga65": [-1.66, -1.61, -1.63], "Ga69": [1.62, 1.67, -1.63], "As78": [2.82, -2.81, -0.01], "As89": [0.0, 2.81, 2.85], "As95": [-2.81, 0.01, 2.85], "As79": [-2.83, 2.84, -0.01], "As58": [0.02, -2.83, -2.85], "As61": [2.83, -0.02, -2.85], "As80": [-2.87, -2.84, 0.05], "As63": [-2.86, 0.05, -2.86], "As77": [2.85, 2.88, 0.05], "As57": [-0.05, 2.87, -2.86], "As93": [2.86, 0.06, 2.87], "As90": [-0.05, -2.87, 2.87], "Ga53": [1.4, -1.39, -4.31]}}, "change of HSE06's formation energy in a cell of twice the area, eV": 0.03}, {"charge": "+1", "formation_energy_eV": {"HSE06": 3.0, "HISS": 3.33, "r²SCAN": 3.24}, "in_HSE06": {"net_spin_moment_mu_B": 0, "atoms": [{"atom": "Ga81", "bonds_angstrom": {"As95": 2.49, "As79": 2.505, "As89": 2.597}, "bond_angles_degrees": [95.9, 97.0, 104.6], "iao_charge": -0.01, "iao_charge_in_the_clean_stack": 0.08}, {"atom": "Ga65", "bonds_angstrom": {"As80": 2.496, "As63": 2.502, "As58": 2.602}, "bond_angles_degrees": [97.4, 97.5, 104.7], "iao_charge": 0.0, "iao_charge_in_the_clean_stack": 0.08}, {"atom": "Ga69", "bonds_angstrom": {"As57": 2.396, "As61": 2.396, "As77": 2.4}, "bond_angles_degrees": [116.8, 117.7, 118.0], "iao_charge": 0.23, "iao_charge_in_the_clean_stack": 0.08}, {"atom": "Ga85", "bonds_angstrom": {"As90": 2.403, "As93": 2.405, "As78": 2.407}, "bond_angles_degrees": [115.3, 116.9, 119.3], "iao_charge": 0.21, "iao_charge_in_the_clean_stack": 0.09}], "distances_across_the_defect_angstrom": {"Ga81–Ga65": 2.95, "Ga81–Ga85": 4.08, "Ga65–Ga85": 4.1, "Ga81–Ga69": 4.12, "Ga65–Ga69": 4.13, "Ga69–Ga85": 4.76}, "largest_move_of_a_host_atom_angstrom": {"within 5 Å": 0.53, "beyond": 0.16}, "localised_orbitals": [{"eV": 1.15, "spin": "both", "filling": 0.0, "share_on_the_near_atoms": 0.6, "largest_shares": {"Ga69": 0.13, "Ga65": 0.12, "Ga81": 0.07, "Ga85": 0.06}}, {"eV": 1.4, "spin": "both", "filling": 0.0, "share_on_the_near_atoms": 0.6, "largest_shares": {"Ga69": 0.15, "Ga81": 0.11, "Ga65": 0.1, "As58": 0.04}}, {"eV": 1.57, "spin": "both", "filling": 0.0, "share_on_the_near_atoms": 0.62, "largest_shares": {"Ga85": 0.29, "Ga69": 0.06, "As90": 0.04}}], "included_correction_for_periodic_images_eV": 0.05, "near_atoms_angstrom": {"Ga65": [-1.36, -1.04, -1.04], "Ga81": [-1.36, 1.04, 1.04], "Ga85": [1.62, -1.66, 1.69], "Ga69": [1.66, 1.71, -1.68], "As58": [-0.06, -2.63, -2.64], "As89": [-0.08, 2.62, 2.66], "As80": [-2.81, -2.77, 0.02], "As63": [-2.82, 0.04, -2.77], "As95": [-2.8, 0.0, 2.79], "As79": [-2.82, 2.79, 0.0], "As78": [2.84, -2.84, -0.02], "As61": [2.85, -0.01, -2.85], "As93": [2.86, 0.04, 2.85], "As77": [2.86, 2.89, 0.03], "As57": [-0.05, 2.89, -2.87], "As90": [-0.06, -2.91, 2.87], "Ga53": [1.36, -1.4, -4.23]}}, "change of HSE06's formation energy in a cell of twice the area, eV": 0.04, "higher_forms_without_the_electronic_search": {"r²SCAN": [{"eV_higher": 0.05, "net_spin_moment_mu_B": 0}, {"eV_higher": 0.14, "net_spin_moment_mu_B": 0}]}}, {"charge": "0", "formation_energy_eV": {"HSE06": 3.75, "HISS": 4.33, "r²SCAN": 3.72}, "in_HSE06": {"net_spin_moment_mu_B": 1, "atoms": [{"atom": "Ga81", "bonds_angstrom": {"As79": 2.521, "As95": 2.558, "As89": 2.645}, "bond_angles_degrees": [91.5, 95.2, 100.3], "iao_charge": -0.01, "iao_charge_in_the_clean_stack": 0.08}, {"atom": "Ga65", "bonds_angstrom": {"As80": 2.486, "As63": 2.497, "As58": 2.593}, "bond_angles_degrees": [98.4, 98.5, 106.6], "iao_charge": 0.01, "iao_charge_in_the_clean_stack": 0.08}, {"atom": "Ga69", "bonds_angstrom": {"As77": 2.465, "As57": 2.484, "As61": 2.506}, "bond_angles_degrees": [104.2, 104.4, 107.7], "iao_charge": -0.01, "iao_charge_in_the_clean_stack": 0.08}, {"atom": "Ga85", "bonds_angstrom": {"As78": 2.405, "As93": 2.407, "As90": 2.412}, "bond_angles_degrees": [116.0, 116.2, 119.1], "iao_charge": 0.21, "iao_charge_in_the_clean_stack": 0.09}], "distances_across_the_defect_angstrom": {"Ga81–Ga65": 2.88, "Ga81–Ga69": 3.35, "Ga65–Ga69": 3.67, "Ga81–Ga85": 4.01, "Ga65–Ga85": 4.14, "Ga69–Ga85": 4.25}, "largest_move_of_a_host_atom_angstrom": {"within 5 Å": 0.67, "beyond": 0.18}, "hirshfeld_spins": {"Ga69": 0.31, "Ga65": 0.11, "As77": 0.06, "As57": 0.05}, "hyperfine_couplings_MHz": [{"atom": "Ga69", "isotope": "Ga-69", "isotropic": 1827.0, "principal_values": [1765.1, 1768.0, 1947.9]}, {"atom": "Ga65", "isotope": "Ga-69", "isotropic": 901.1, "principal_values": [880.8, 887.4, 935.1]}, {"atom": "As80", "isotope": "As-75", "isotropic": 174.2, "principal_values": [161.9, 166.0, 194.7]}, {"atom": "Ga81", "isotope": "Ga-69", "isotropic": -176.2, "principal_values": [-190.9, -179.7, -158.0]}], "localised_orbitals": [{"eV": 0.38, "spin": "up", "filling": 1.0, "share_on_the_near_atoms": 0.65, "largest_shares": {"Ga69": 0.24, "Ga65": 0.1, "As77": 0.06, "Ga81": 0.05}}, {"eV": 1.12, "spin": "down", "filling": 0.0, "share_on_the_near_atoms": 0.62, "largest_shares": {"Ga69": 0.2, "Ga65": 0.12, "Ga81": 0.06, "As77": 0.05}}, {"eV": 1.44, "spin": "up", "filling": 0.0, "share_on_the_near_atoms": 0.59, "largest_shares": {"Ga81": 0.13, "Ga65": 0.12, "Ga85": 0.06, "Ga69": 0.05}}, {"eV": 1.56, "spin": "down", "filling": 0.0, "share_on_the_near_atoms": 0.57, "largest_shares": {"Ga65": 0.1, "Ga69": 0.1, "Ga81": 0.1, "Ga85": 0.06}}], "included_correction_for_periodic_images_eV": 0.0, "near_atoms_angstrom": {"Ga81": [-1.25, 1.02, 0.9], "Ga65": [-1.41, -1.08, -1.07], "Ga69": [1.28, 1.41, -1.25], "Ga85": [1.65, -1.65, 1.67], "As89": [-0.07, 2.62, 2.64], "As58": [-0.07, -2.64, -2.65], "As95": [-2.74, 0.03, 2.73], "As61": [2.76, 0.06, -2.75], "As79": [-2.79, 2.79, -0.03], "As63": [-2.83, 0.05, -2.79], "As80": [-2.84, -2.8, 0.02], "As57": [-0.01, 2.85, -2.81], "As77": [2.83, 2.86, 0.0], "As78": [2.86, -2.84, -0.03], "As93": [2.88, 0.05, 2.84], "As90": [-0.05, -2.9, 2.85], "Ga53": [1.38, -1.38, -4.18]}}, "change of HSE06's formation energy in a cell of twice the area, eV": 0.12, "higher_forms_without_the_electronic_search": {"r²SCAN": [{"eV_higher": 0.07, "net_spin_moment_mu_B": 1}]}}, {"charge": "−1", "formation_energy_eV": {"HSE06": 4.4, "HISS": 5.3, "r²SCAN": 4.17}, "in_HSE06": {"net_spin_moment_mu_B": 0, "atoms": [{"atom": "Ga81", "bonds_angstrom": {"As89": 2.474, "As79": 2.489, "As95": 2.695, "Ga69": 2.786}, "bond_angles_degrees": [94.1, 94.1, 103.3, 104.0, 107.0, 149.7], "iao_charge": 0.03, "iao_charge_in_the_clean_stack": 0.08}, {"atom": "Ga65", "bonds_angstrom": {"As80": 2.474, "As58": 2.496, "As63": 2.69, "Ga85": 2.815}, "bond_angles_degrees": [95.2, 95.2, 102.7, 103.8, 107.2, 148.4], "iao_charge": 0.01, "iao_charge_in_the_clean_stack": 0.08}, {"atom": "Ga69", "bonds_angstrom": {"As77": 2.476, "As57": 2.491, "As61": 2.683, "Ga81": 2.786}, "bond_angles_degrees": [95.7, 95.7, 102.6, 103.9, 107.4, 147.6], "iao_charge": 0.01, "iao_charge_in_the_clean_stack": 0.08}, {"atom": "Ga85", "bonds_angstrom": {"As90": 2.48, "As78": 2.491, "As93": 2.7, "Ga65": 2.815}, "bond_angles_degrees": [94.8, 97.2, 102.5, 102.8, 107.8, 147.9], "iao_charge": 0.04, "iao_charge_in_the_clean_stack": 0.09}], "distances_across_the_defect_angstrom": {"Ga81–Ga69": 2.79, "Ga65–Ga85": 2.82, "Ga81–Ga65": 3.56, "Ga81–Ga85": 3.58, "Ga69–Ga85": 3.62, "Ga65–Ga69": 3.63}, "new_bonds_angstrom": {"Ga65–Ga85": 2.82, "Ga69–Ga81": 2.79}, "largest_move_of_a_host_atom_angstrom": {"within 5 Å": 0.63, "beyond": 0.19}, "localised_orbitals": [{"eV": 0.16, "spin": "both", "filling": 1.0, "share_on_the_near_atoms": 0.57, "largest_shares": {"Ga69": 0.08, "Ga65": 0.08, "Ga85": 0.05, "Ga81": 0.05}}, {"eV": 1.65, "spin": "both", "filling": 0.0, "share_on_the_near_atoms": 0.56, "largest_shares": {"Ga65": 0.13, "Ga85": 0.13, "As63": 0.05, "As93": 0.04}}, {"eV": 1.69, "spin": "both", "filling": 0.0, "share_on_the_near_atoms": 0.54, "largest_shares": {"Ga81": 0.14, "Ga69": 0.11, "As61": 0.04, "Ga85": 0.04}}], "included_correction_for_periodic_images_eV": 0.01, "near_atoms_angstrom": {"Ga81": [-0.97, 1.5, 0.97], "Ga65": [-1.02, -1.49, -0.96], "Ga85": [0.97, -1.5, 1.02], "Ga69": [1.01, 1.52, -0.98], "As61": [2.62, 0.1, -2.6], "As63": [-2.63, -0.08, -2.59], "As95": [-2.61, 0.12, 2.61], "As93": [2.63, -0.07, 2.61], "As78": [2.79, -2.84, -0.03], "As58": [0.01, -2.85, -2.78], "As89": [0.01, 2.84, 2.8], "As79": [-2.81, 2.86, -0.02], "As57": [-0.02, 2.88, -2.8], "As80": [-2.84, -2.85, 0.02], "As90": [-0.05, -2.88, 2.81], "As77": [2.82, 2.88, 0.02], "Ga53": [1.41, -1.38, -4.15]}}, "change of HSE06's formation energy in a cell of twice the area, eV": 0.0, "higher_forms_without_the_electronic_search": {"r²SCAN": [{"eV_higher": 0.06, "net_spin_moment_mu_B": 0, "new_bonds_angstrom": {"Ga65–Ga85": 2.65, "Ga69–Ga85": 2.65}, "broken_bonds_angstrom": {"Ga85–As90": 2.91, "Ga85–As93": 2.9}}, {"eV_higher": 0.18, "net_spin_moment_mu_B": 0, "new_bonds_angstrom": {"Ga65–Ga69": 2.78}}]}}, {"charge": "−2", "formation_energy_eV": {"HSE06": 5.56, "HISS": 6.55, "r²SCAN": 4.91}, "in_HSE06": {"net_spin_moment_mu_B": 1, "atoms": [{"atom": "Ga81", "bonds_angstrom": {"Ga69": 2.475, "Ga65": 2.481, "Ga85": 2.647}, "bond_angles_degrees": [104.1, 104.6, 110.8], "iao_charge": 0.0, "iao_charge_in_the_clean_stack": 0.08}, {"atom": "Ga65", "bonds_angstrom": {"As80": 2.426, "Ga81": 2.481, "As63": 2.482, "As58": 2.518}, "bond_angles_degrees": [104.7, 107.3, 107.7, 111.7, 111.7, 113.5], "iao_charge": -0.02, "iao_charge_in_the_clean_stack": 0.08}, {"atom": "Ga69", "bonds_angstrom": {"As77": 2.427, "Ga81": 2.475, "As57": 2.481, "As61": 2.518}, "bond_angles_degrees": [104.7, 107.3, 107.8, 111.7, 111.8, 113.3], "iao_charge": -0.02, "iao_charge_in_the_clean_stack": 0.08}, {"atom": "Ga85", "bonds_angstrom": {"As90": 2.452, "As93": 2.453, "As78": 2.492, "Ga81": 2.647}, "bond_angles_degrees": [107.2, 108.0, 108.3, 108.3, 110.3, 114.8], "iao_charge": 0.04, "iao_charge_in_the_clean_stack": 0.09}, {"atom": "As79", "bonds_angstrom": {"Ga66": 2.432, "Ga71": 2.433, "Ga88": 2.477}, "bond_angles_degrees": [102.0, 102.2, 105.1], "iao_charge": -0.14, "iao_charge_in_the_clean_stack": -0.08}, {"atom": "As89", "bonds_angstrom": {"Ga101": 2.439, "Ga86": 2.448, "Ga98": 2.463}, "bond_angles_degrees": [99.1, 101.2, 102.5], "iao_charge": -0.16, "iao_charge_in_the_clean_stack": -0.08}, {"atom": "As95", "bonds_angstrom": {"Ga97": 2.433, "Ga87": 2.446, "Ga103": 2.465}, "bond_angles_degrees": [99.8, 101.3, 101.8], "iao_charge": -0.17, "iao_charge_in_the_clean_stack": -0.08}], "distances_across_the_defect_angstrom": {"Ga81–Ga69": 2.47, "Ga81–Ga65": 2.48, "Ga81–Ga85": 2.65, "Ga65–Ga85": 4.04, "Ga69–Ga85": 4.05, "Ga65–Ga69": 4.08}, "new_bonds_angstrom": {"Ga65–Ga81": 2.48, "Ga69–Ga81": 2.47, "Ga81–Ga85": 2.65}, "broken_bonds_angstrom": {"As79–Ga81": 3.47, "Ga81–As89": 3.44, "Ga81–As95": 3.46}, "largest_move_of_a_host_atom_angstrom": {"within 5 Å": 2.14, "beyond": 0.2}, "hirshfeld_spins": {"Ga81": 0.19, "Ga85": 0.17, "As79": 0.07, "Ga65": 0.05}, "hyperfine_couplings_MHz": [{"atom": "Ga85", "isotope": "Ga-69", "isotropic": 330.9, "principal_values": [274.1, 275.5, 442.9]}, {"atom": "Ga81", "isotope": "Ga-69", "isotropic": -155.1, "principal_values": [-221.1, -219.2, -25.1]}, {"atom": "As79", "isotope": "As-75", "isotropic": 145.8, "principal_values": [121.4, 122.6, 193.4]}, {"atom": "Ga65", "isotope": "Ga-69", "isotropic": 147.8, "principal_values": [132.9, 135.2, 175.3]}], "localised_orbitals": [{"eV": 0.18, "spin": "up", "filling": 1.0, "share_on_the_near_atoms": 0.55, "largest_shares": {"As95": 0.1, "Ga81": 0.09, "As89": 0.09, "Ga69": 0.07}}, {"eV": 0.25, "spin": "down", "filling": 1.0, "share_on_the_near_atoms": 0.57, "largest_shares": {"Ga81": 0.11, "As95": 0.09, "Ga69": 0.08, "Ga65": 0.08}}, {"eV": 0.41, "spin": "up", "filling": 1.0, "share_on_the_near_atoms": 0.58, "largest_shares": {"As79": 0.11, "Ga81": 0.1, "Ga85": 0.09, "As89": 0.03}}, {"eV": 0.99, "spin": "down", "filling": 0.0, "share_on_the_near_atoms": 0.69, "largest_shares": {"Ga81": 0.17, "Ga85": 0.16, "As79": 0.05, "Ga65": 0.05}}, {"eV": 2.17, "spin": "up", "filling": 0.0, "share_on_the_near_atoms": 0.4, "largest_shares": {"Ga81": 0.18, "Ga69": 0.03, "Ga85": 0.03, "Ga65": 0.03}}], "included_correction_for_periodic_images_eV": 0.07, "near_atoms_angstrom": {"Ga81": [-0.2, 0.22, 0.15], "Ga65": [-1.54, -1.33, -1.24], "Ga69": [1.34, 1.55, -1.25], "Ga85": [1.37, -1.37, 1.56], "As89": [-0.13, 2.6, 2.64], "As95": [-2.61, 0.15, 2.64], "As79": [-2.66, 2.67, 0.09], "As58": [-0.08, -2.74, -2.73], "As61": [2.75, 0.09, -2.73], "As78": [2.77, -2.77, 0.04], "As63": [-2.9, 0.03, -2.81], "As57": [-0.03, 2.9, -2.81], "As93": [2.87, 0.06, 2.88], "As90": [-0.05, -2.87, 2.88], "As80": [-2.92, -2.85, 0.05], "As77": [2.86, 2.93, 0.05], "Ga53": [1.37, -1.36, -4.16], "Ga97": [-1.49, -1.36, 4.19], "Ga87": [-4.2, -1.35, 1.54], "Ga86": [1.36, 4.2, 1.54], "Ga101": [1.37, 1.49, 4.22], "Ga71": [-4.24, 1.51, -1.35], "Ga66": [-1.51, 4.24, -1.36], "Ga98": [-1.34, 4.14, 4.13], "Ga103": [-4.14, 1.34, 4.16], "Ga88": [-4.16, 4.16, 1.39]}}, "change of HSE06's formation energy in a cell of twice the area, eV": 0.25, "higher_forms_without_the_electronic_search": {"r²SCAN": [{"eV_higher": 0.03, "net_spin_moment_mu_B": 1, "new_bonds_angstrom": {"Ga65–Ga85": 2.43, "Ga69–Ga85": 2.43, "Ga81–Ga85": 2.53}, "broken_bonds_angstrom": {"As78–Ga85": 3.76, "Ga85–As90": 3.77, "Ga85–As93": 3.75}}, {"eV_higher": 0.21, "net_spin_moment_mu_B": 1, "new_bonds_angstrom": {"Ga65–Ga69": 2.41, "Ga65–Ga81": 2.47, "Ga65–Ga85": 2.47}, "broken_bonds_angstrom": {"As58–Ga65": 3.72, "As63–Ga65": 3.74, "Ga65–As80": 3.79}}, {"eV_higher": 0.37, "net_spin_moment_mu_B": 1, "new_bonds_angstrom": {"Ga81–Ga85": 2.79}}]}}, {"charge": "−3", "formation_energy_eV": {"HSE06": 6.28, "HISS": 7.36, "r²SCAN": 5.42}, "in_HSE06": {"net_spin_moment_mu_B": 0, "atoms": [{"atom": "Ga81", "bonds_angstrom": {"Ga65": 2.416, "Ga69": 2.417, "Ga85": 2.42}, "bond_angles_degrees": [111.7, 114.2, 114.3], "iao_charge": -0.03, "iao_charge_in_the_clean_stack": 0.08}, {"atom": "Ga65", "bonds_angstrom": {"Ga81": 2.416, "As80": 2.449, "As63": 2.468, "As58": 2.519}, "bond_angles_degrees": [105.5, 106.1, 106.8, 111.0, 112.5, 114.3], "iao_charge": -0.03, "iao_charge_in_the_clean_stack": 0.08}, {"atom": "Ga69", "bonds_angstrom": {"Ga81": 2.417, "As77": 2.45, "As57": 2.47, "As61": 2.519}, "bond_angles_degrees": [105.5, 106.2, 106.7, 111.0, 112.7, 114.2], "iao_charge": -0.03, "iao_charge_in_the_clean_stack": 0.08}, {"atom": "Ga85", "bonds_angstrom": {"Ga81": 2.42, "As90": 2.46, "As93": 2.46, "As78": 2.532}, "bond_angles_degrees": [103.7, 105.9, 106.1, 112.9, 113.1, 114.1], "iao_charge": -0.03, "iao_charge_in_the_clean_stack": 0.09}, {"atom": "As79", "bonds_angstrom": {"Ga66": 2.427, "Ga71": 2.428, "Ga88": 2.454}, "bond_angles_degrees": [101.5, 101.7, 104.4], "iao_charge": -0.17, "iao_charge_in_the_clean_stack": -0.08}, {"atom": "As89", "bonds_angstrom": {"Ga101": 2.439, "Ga98": 2.447, "Ga86": 2.453}, "bond_angles_degrees": [99.0, 101.8, 101.9], "iao_charge": -0.17, "iao_charge_in_the_clean_stack": -0.08}, {"atom": "As95", "bonds_angstrom": {"Ga97": 2.435, "Ga103": 2.451, "Ga87": 2.452}, "bond_angles_degrees": [99.6, 101.3, 101.9], "iao_charge": -0.17, "iao_charge_in_the_clean_stack": -0.08}], "distances_across_the_defect_angstrom": {"Ga81–Ga65": 2.42, "Ga81–Ga69": 2.42, "Ga81–Ga85": 2.42, "Ga65–Ga69": 4.0, "Ga69–Ga85": 4.06, "Ga65–Ga85": 4.06}, "new_bonds_angstrom": {"Ga65–Ga81": 2.42, "Ga69–Ga81": 2.42, "Ga81–Ga85": 2.42}, "broken_bonds_angstrom": {"As79–Ga81": 3.8, "Ga81–As89": 3.7, "Ga81–As95": 3.71}, "largest_move_of_a_host_atom_angstrom": {"within 5 Å": 2.46, "beyond": 0.2}, "localised_orbitals": [{"eV": 0.4, "spin": "both", "filling": 1.0, "share_on_the_near_atoms": 0.58, "largest_shares": {"Ga81": 0.11, "As95": 0.08, "Ga69": 0.08, "Ga65": 0.08}}, {"eV": 0.62, "spin": "both", "filling": 1.0, "share_on_the_near_atoms": 0.59, "largest_shares": {"As79": 0.12, "Ga81": 0.11, "Ga85": 0.09, "As89": 0.03}}], "included_correction_for_periodic_images_eV": 0.19, "near_atoms_angstrom": {"Ga81": [0.02, -0.01, 0.04], "Ga65": [-1.52, -1.3, -1.31], "Ga69": [1.31, 1.52, -1.31], "Ga85": [1.33, -1.33, 1.58], "As89": [-0.14, 2.59, 2.66], "As95": [-2.6, 0.16, 2.66], "As79": [-2.67, 2.68, 0.11], "As58": [-0.08, -2.77, -2.76], "As61": [2.77, 0.08, -2.76], "As78": [2.77, -2.76, 0.08], "As80": [-2.9, -2.82, 0.03], "As77": [2.83, 2.9, 0.03], "As63": [-2.92, 0.05, -2.83], "As57": [-0.04, 2.92, -2.83], "As93": [2.89, 0.03, 2.91], "As90": [-0.02, -2.89, 2.91], "Ga53": [1.38, -1.37, -4.16], "Ga97": [-1.49, -1.38, 4.18], "Ga87": [-4.19, -1.34, 1.54], "Ga86": [1.35, 4.19, 1.54], "Ga101": [1.38, 1.49, 4.21], "Ga71": [-4.24, 1.53, -1.34], "Ga66": [-1.53, 4.24, -1.35], "Ga98": [-1.33, 4.14, 4.13], "Ga103": [-4.14, 1.33, 4.16], "Ga88": [-4.16, 4.17, 1.37]}}, "change of HSE06's formation energy in a cell of twice the area, eV": 0.21, "higher_forms_without_the_electronic_search": {"r²SCAN": [{"eV_higher": 0.04, "net_spin_moment_mu_B": 0, "new_bonds_angstrom": {"Ga65–Ga85": 2.39, "Ga69–Ga85": 2.4, "Ga81–Ga85": 2.4}, "broken_bonds_angstrom": {"As78–Ga85": 3.84, "Ga85–As90": 3.83, "Ga85–As93": 3.82}}, {"eV_higher": 0.36, "net_spin_moment_mu_B": 0, "new_bonds_angstrom": {"Ga65–Ga69": 2.4, "Ga65–Ga81": 2.39, "Ga65–Ga85": 2.4}, "broken_bonds_angstrom": {"As58–Ga65": 3.82, "As63–Ga65": 3.84, "Ga65–As80": 3.83}}]}}], "to_add_to_HSE06's_formation_energies_eV": {"with As from GaAs that is in equilibrium with the element Ga": -0.93}, "charges_tried_and_not_held": {"r²SCAN": {"−4": "an electron lay in the stack's own empty states, wholly or in part"}}, "agreement_of_the_functionals": {"formation_energies_of_one_sign": "7 of 7"}, "run_times": ["r²SCAN relaxation in our DFT code (192 atoms): 93 s on 16 vCPUs (AMD EPYC).", "search of the defect's forms with the learned potential PET-MAD, 2 runs (191 atoms): 159 to 175 s each on 16 vCPUs (Intel Xeon).", "r²SCAN single point with a search for lower states in our DFT code (192 atoms): 129 s on 32 vCPUs (AMD EPYC).", "r²SCAN rough single points on the proposed forms in our DFT code, 8 runs (191 atoms): 153 to 325 s each on 16 vCPUs (AMD EPYC, AMD EPYC 9755, Intel Xeon).", "r²SCAN relaxation in our DFT code, 64 runs (191 atoms): 11 to 59 s each on one H100.", "relaxations with a learned potential, and not DFT, 14 runs (191 atoms): 4 to 14 s each on one shared H100.", "r²SCAN single point with a search for lower states in our DFT code, 7 runs (191 atoms): 14 to 17 s each on one H100.", "HSE06 relaxation in our DFT code (192 atoms): 200 s on 32 vCPUs (AMD EPYC).", "HSE06 single point with a search for lower states in our DFT code (192 atoms): 57 s on one H200.", "HSE06 relaxation in our DFT code, 20 runs (191 to 384 atoms): 17 to 196 s each on one H100.", "HSE06 single point with a search for lower states in our DFT code, 18 runs (191 atoms): 47 to 78 s each on one H100.", "HISS single point with a search for lower states in our DFT code, 7 runs (191 atoms): 63 to 66 s each on one H100.", "HISS single point with a search for lower states in our DFT code (192 atoms): 77 s on one H200.", "TASK single point with a search for lower states in our DFT code, 7 runs (191 atoms): 14 to 20 s each on one H100.", "TASK single point with a search for lower states in our DFT code (192 atoms): 100 s on 32 vCPUs (AMD EPYC)."]}